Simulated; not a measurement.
{"material": "Pd(001) on CaWO₄(001) (scheelite structure)", "family": "metal films on oxides and halides", "design": {"metal": "Pd(001)", "substrate": "CaWO4(001)"}, "interface": "Pd(001) on CaWO₄(001) (scheelite structure)", "metal_structure": "fcc", "model": "A clean film on a clean face, at 0 K. It is strained to a common cell with at least six of its atoms to a layer, and never to a smaller one or a multiple of that, even where the two lattices match, so it usually meets the face at many different sites. The work of adhesion is the work to part them, or twice the metal's surface energy if that is less. The contact angle follows from it by the Young–Dupré equation.", "method": "r²SCAN+rVV10 with PAW at 450 eV, in the DFT code. The learned potential PET-MAD searched for the face's reconstruction and the film's placing, and DFT relaxed the lowest that it found, with the ceramic's lower half held and the film's outer layers rigid. There is no dipole correction. Each material's crystal and surface energy, and an insulator's band edges, were calculated once beforehand, and aren't among this design's timed runs.", "check_against_measurements": {"summary": "The work of adhesion was compared with published wetting, mostly read at second hand (Harding 1970, Ogino 1973, Li 1992, Gladkikh 2015, and others). Nearly all is of liquid drops, whose works were divided by 0.78, the median ratio of the liquids' measured tensions to the calculated surface energies. On 46 pairs, changes were 0.73 J/m² off, against 0.84 for predicting none, but changes of substrate alone were no better than predicting none, and Fe, Co and Ni on silica came out about 1 J/m² too low. So the least change is supported only for a change of metal. A single contact angle, fitted to all pairs, does better, at 0.60. Pairs that reacted in the laboratory were left out, though some are allowed here, such as Ti on MgO. The angle was not scored, and the height and the barrier are unchecked. Three pairs that were found later, on Y₂O₃ and BaTiO₃, were missed by 0.4 to 0.6 J/m², and leave those figures nearly as they are. Only 16 of the listed crystals were compared, so the rest are unchecked, as are films of Sb, Bi and compounds.", "properties": {"work of adhesion": {"bar": "missed, with an error in a change of 0.73 J/m² where at most 0.45 was allowed, and 73% of signs right where 80% were needed", "least_change_taken_as_resolved": "0.8 J/m²"}}, "failed": {"a work of adhesion's change between two substrates": "an error in a change of 0.68 J/m², against a bar of 0.45 and 0.60 for predicting no change"}}, "known_limit": "The work to part is the strained film's, while the metal's surface energy is the unstrained one. The contact angle, the cap on the work of adhesion and any interface energy therefore mix the two, and may be biased where the strain changes the film's area by over 5%, as it does in this cell. The size of that bias wasn't calculated.", "warnings": ["There is no Hubbard U, and no spin unless the metal is a magnet, so electrons that pass to the oxide's cations are poorly described."], "work_of_adhesion_J_per_m2": 0.79, "work_to_part_J_per_m2": 0.79, "work_to_part_before_sides_relax_J_per_m2": 1.02, "work_to_part_by_PET_MAD_J_per_m2": 0.44, "given_back_as_sides_relax_J_per_m2": {"film": 0.04, "ceramic": 0.18}, "contact_angle_degrees": 128, "metal_surface_energy_J_per_m2": 2.1, "ceramic_surface_energy_mean_of_both_faces_J_per_m2": 0.75, "first_layer_above_highest_ceramic_atom_angstrom": 1.88, "first_layer_to_nearest_ceramic_atom": {"Pd–O": {"least_angstrom": 2.13, "mean_angstrom": 2.47, "film_atoms": 13, "film_atoms_near_the_least": 8, "near_means_within_angstrom": 0.35}, "Pd–Ca": {"least_angstrom": 2.98, "mean_angstrom": 3.54, "film_atoms": 13, "film_atoms_near_the_least": 5, "near_means_within_angstrom": 0.35}, "Pd–W": {"least_angstrom": 2.71, "mean_angstrom": 3.5, "film_atoms": 13, "film_atoms_near_the_least": 2, "near_means_within_angstrom": 0.35}}, "in_the_top_angstrom_of_a_cell_of_the_bare_face": "2 O", "area_angstrom2": 108.8, "film_principal_strains": [0.0515, 0.0515], "angle_as_laid_between_film_shortest_in_plane_bond_and_face_shortest_repeat_degrees": 33.7, "k_mesh": [3, 3, 1], "electron_barrier_with_HSE06_edges_eV": 1.76, "ceramic_HSE06_gap_on_its_mesh_eV": 5.69, "barrier_range_over_the_middle_atoms_eV": 0.23, "barrier_definition": "The bulk's HSE06 conduction edge, lined up on the electrostatic potential at the slab's middle atoms, less the slab's r²SCAN+rVV10 Fermi level. The range is the span of those atoms' line-ups. That span is between single sites of a thin, relaxed slab, and isn't the mean's error. In 173 test designs the innermost atoms alone moved the mean by at most about 0.25 eV.", "bulk_HSE06_and_r2SCAN_edges_seconds_on_16_CPUs": 57, "crystals": ["CaWO₄ is indexed in I41/a, with a = 5.217 Å, c = 11.261 Å, as DFT relaxed it. It started from the Crystallography Open Database's entry 9009627, which PET-MAD relaxed first."], "structure_relaxed_by_PET_MAD": {"cell_angstrom": [[10.433, 0.0, 0.0], [0.0, 10.433, 0.0], [0.0, 0.0, 28.968]], "elements": ["O", "O", "O", "O", "O", "O", "O", "O", "Ca", "Ca", "Ca", "Ca", "W", "W", "W", "W", "O", "O", "O", "O", "O", "O", "O", "O", "O", "O", "O", "O", "O", "O", "O", "O", "Ca", "Ca", "Ca", "Ca", "W", "W", "W", "W", "O", "O", "O", "O", "O", "O", "O", "O", "O", "O", "O", "O", "O", "O", "O", "O", "Ca", "Ca", "Ca", "Ca", "W", "W", "W", "W", "O", "O", "O", "O", "O", "O", "O", "O", "O", "O", "O", "O", "O", "O", "O", "O", "Ca", "Ca", "Ca", "Ca", "W", "W", "W", "W", "O", "O", "O", "O", "O", "O", "O", "O", "Pd", "Pd", "Pd", "Pd", "Pd", "Pd", "Pd", "Pd", "Pd", "Pd", "Pd", "Pd", "Pd", "Pd", "Pd", "Pd", "Pd", "Pd", "Pd", "Pd", "Pd", "Pd", "Pd", "Pd", "Pd", "Pd", "Pd", "Pd", "Pd", "Pd", "Pd", "Pd", "Pd", "Pd", "Pd", "Pd", "Pd", "Pd", "Pd", "Pd", "Pd", "Pd", "Pd", "Pd", "Pd", "Pd", "Pd", "Pd", "Pd", "Pd", "Pd", "Pd"], "positions_angstrom": [[4.069, 0.885, 5.5], [4.069, 6.101, 5.5], [9.285, 0.885, 5.5], [9.285, 6.101, 5.5], [1.153, 4.341, 5.501], [1.153, 9.557, 5.501], [6.37, 4.341, 5.501], [6.37, 9.557, 5.501], [2.61, 2.612, 6.505], [2.61, 7.829, 6.505], [7.827, 2.612, 6.505], [7.827, 7.829, 6.505], [0.002, 0.004, 6.503], [0.002, 5.221, 6.503], [5.219, 0.004, 6.503], [5.219, 5.221, 6.503], [4.304, 3.931, 7.402], [4.304, 9.147, 7.402], [9.52, 3.931, 7.402], [9.52, 9.147, 7.402], [0.915, 1.295, 7.402], [0.915, 6.512, 7.402], [6.132, 1.295, 7.402], [6.132, 6.512, 7.402], [3.473, 1.25, 8.287], [3.473, 6.466, 8.287], [8.69, 1.25, 8.287], [8.69, 6.466, 8.287], [1.745, 3.975, 8.285], [1.745, 9.191, 8.285], [6.961, 3.975, 8.285], [6.961, 9.191, 8.285], [0.001, 2.611, 9.237], [0.001, 7.827, 9.237], [5.218, 2.611, 9.237], [5.218, 7.827, 9.237], [2.61, 0.003, 9.245], [2.61, 5.219, 9.245], [7.826, 0.003, 9.245], [7.826, 5.219, 9.245], [3.867, 4.403, 10.221], [3.867, 9.62, 10.221], [9.084, 4.403, 10.221], [9.084, 9.62, 10.221], [1.349, 0.814, 10.221], [1.349, 6.03, 10.221], [6.566, 0.814, 10.221], [6.566, 6.03, 10.221], [1.343, 3.421, 11.159], [1.34, 8.636, 11.16], [6.561, 3.42, 11.164], [6.556, 8.634, 11.169], [3.877, 1.795, 11.156], [3.874, 7.01, 11.152], [9.095, 1.799, 11.172], [9.09, 7.013, 11.169], [-0.002, -0.004, 12.092], [-0.002, 5.212, 12.091], [5.221, 0.001, 12.09], [5.221, 5.218, 12.086], [2.611, 2.606, 12.108], [2.609, 7.82, 12.107], [7.828, 2.613, 12.122], [7.825, 7.826, 12.123], [1.774, 1.354, 13.081], [1.772, 6.571, 13.082], [6.991, 1.366, 13.102], [6.99, 6.583, 13.108], [3.452, 3.851, 13.088], [3.451, 9.068, 13.082], [8.662, 3.859, 13.104], [8.662, 9.076, 13.099], [0.859, 3.902, 14.026], [0.856, 9.115, 14.034], [6.069, 3.932, 14.022], [6.068, 9.134, 14.042], [4.366, 1.312, 14.027], [4.36, 6.522, 14.012], [9.59, 1.3, 14.049], [9.59, 6.506, 14.033], [2.615, -0.008, 14.884], [2.612, 5.21, 14.895], [7.826, -0.002, 14.915], [7.827, 5.214, 14.937], [0.021, 2.599, 14.941], [0.018, 7.802, 14.934], [5.209, 2.629, 14.917], [5.204, 7.824, 14.922], [1.276, 1.748, 15.888], [1.26, 6.95, 15.893], [6.444, 1.795, 15.899], [6.422, 6.973, 15.914], [3.978, 3.48, 15.892], [3.963, 8.674, 15.885], [9.23, 3.456, 15.923], [9.21, 8.645, 15.908], [17.457, 4.039, 17.984], [11.067, 4.794, 17.968], [8.676, 6.361, 17.988], [15.07, 5.604, 17.964], [12.704, 7.182, 17.91], [10.267, 8.854, 17.918], [7.848, 10.419, 18.023], [16.708, 8.064, 17.939], [14.259, 9.667, 17.877], [11.872, 11.166, 17.873], [9.43, 2.337, 17.934], [15.867, 11.975, 17.925], [13.427, 3.21, 17.913], [7.436, 1.999, 19.762], [11.496, 2.783, 19.729], [9.062, 4.384, 19.756], [15.458, 3.582, 19.748], [13.066, 5.199, 19.755], [10.674, 6.818, 19.748], [8.263, 8.402, 19.762], [17.068, 6.014, 19.757], [14.634, 7.614, 19.727], [12.233, 9.242, 19.71], [9.868, 10.85, 19.75], [16.264, 9.981, 19.753], [13.895, 11.589, 19.713], [17.479, 3.995, 21.522], [11.059, 4.798, 21.522], [8.651, 6.403, 21.522], [15.072, 5.6, 21.522], [12.664, 7.205, 21.522], [10.256, 8.81, 21.522], [7.849, 10.415, 21.522], [16.677, 8.008, 21.522], [14.269, 9.613, 21.522], [11.861, 11.218, 21.522], [9.454, 2.39, 21.522], [15.874, 12.02, 21.522], [13.466, 3.192, 21.522], [7.447, 1.989, 23.468], [11.46, 2.791, 23.468], [9.052, 4.396, 23.468], [15.473, 3.594, 23.468], [13.065, 5.199, 23.468], [10.658, 6.804, 23.468], [8.25, 8.409, 23.468], [17.078, 6.001, 23.468], [14.67, 7.606, 23.468], [12.263, 9.212, 23.468], [9.855, 10.817, 23.468], [16.275, 10.014, 23.468], [13.868, 11.619, 23.468]]}, "structure_relaxed_by_DFT": {"cell_angstrom": [[10.433, 0.0, 0.0], [0.0, 10.433, 0.0], [0.0, 0.0, 28.968]], "elements": ["O", "O", "O", "O", "O", "O", "O", "O", "Ca", "Ca", "Ca", "Ca", "W", "W", "W", "W", "O", "O", "O", "O", "O", "O", "O", "O", "O", "O", "O", "O", "O", "O", "O", "O", "Ca", "Ca", "Ca", "Ca", "W", "W", "W", "W", "O", "O", "O", "O", "O", "O", "O", "O", "O", "O", "O", "O", "O", "O", "O", "O", "Ca", "Ca", "Ca", "Ca", "W", "W", "W", "W", "O", "O", "O", "O", "O", "O", "O", "O", "O", "O", "O", "O", "O", "O", "O", "O", "Ca", "Ca", "Ca", "Ca", "W", "W", "W", "W", "O", "O", "O", "O", "O", "O", "O", "O", "Pd", "Pd", "Pd", "Pd", "Pd", "Pd", "Pd", "Pd", "Pd", "Pd", "Pd", "Pd", "Pd", "Pd", "Pd", "Pd", "Pd", "Pd", "Pd", "Pd", "Pd", "Pd", "Pd", "Pd", "Pd", "Pd", "Pd", "Pd", "Pd", "Pd", "Pd", "Pd", "Pd", "Pd", "Pd", "Pd", "Pd", "Pd", "Pd", "Pd", "Pd", "Pd", "Pd", "Pd", "Pd", "Pd", "Pd", "Pd", "Pd", "Pd", "Pd", "Pd"], "positions_angstrom": [[4.069, 0.885, 5.5], [4.069, 6.101, 5.5], [9.285, 0.885, 5.5], [9.285, 6.101, 5.5], [1.153, 4.341, 5.501], [1.153, 9.557, 5.501], [6.37, 4.341, 5.501], [6.37, 9.557, 5.501], [2.61, 2.612, 6.505], [2.61, 7.829, 6.505], [7.827, 2.612, 6.505], [7.827, 7.829, 6.505], [0.002, 0.004, 6.503], [0.002, 5.221, 6.503], [5.219, 0.004, 6.503], [5.219, 5.221, 6.503], [4.304, 3.931, 7.402], [4.304, 9.147, 7.402], [9.52, 3.931, 7.402], [9.52, 9.147, 7.402], [0.915, 1.295, 7.402], [0.915, 6.512, 7.402], [6.132, 1.295, 7.402], [6.132, 6.512, 7.402], [3.473, 1.25, 8.287], [3.473, 6.466, 8.287], [8.69, 1.25, 8.287], [8.69, 6.466, 8.287], [1.745, 3.975, 8.285], [1.745, 9.191, 8.285], [6.961, 3.975, 8.285], [6.961, 9.191, 8.285], [0.001, 2.611, 9.237], [0.001, 7.827, 9.237], [5.218, 2.611, 9.237], [5.218, 7.827, 9.237], [2.61, 0.003, 9.245], [2.61, 5.219, 9.245], [7.826, 0.003, 9.245], [7.826, 5.219, 9.245], [3.867, 4.403, 10.221], [3.867, 9.62, 10.221], [9.084, 4.403, 10.221], [9.084, 9.62, 10.221], [1.349, 0.814, 10.221], [1.349, 6.03, 10.221], [6.566, 0.814, 10.221], [6.566, 6.03, 10.221], [1.335, 3.433, 11.124], [1.345, 8.642, 11.111], [6.564, 3.443, 11.065], [6.562, 8.652, 11.083], [3.874, 1.786, 11.064], [3.856, 6.996, 11.057], [9.086, 1.801, 11.126], [9.087, 7.012, 11.146], [-0.009, 0.005, 12.103], [-0.013, 5.22, 12.131], [5.217, 0.01, 12.059], [5.211, 5.231, 12.056], [2.608, 2.583, 12.046], [2.603, 7.792, 12.053], [7.822, 2.654, 12.06], [7.82, 7.862, 12.079], [1.78, 1.317, 12.986], [1.769, 6.524, 12.993], [6.97, 1.422, 13.045], [6.964, 6.639, 13.072], [3.429, 3.822, 13.049], [3.458, 9.039, 13.02], [8.632, 3.925, 13.015], [8.632, 9.141, 13.021], [0.786, 3.896, 14.122], [0.844, 9.08, 13.994], [6.06, 3.953, 13.89], [6.056, 9.159, 13.94], [4.341, 1.332, 13.907], [4.325, 6.535, 13.873], [9.604, 1.347, 14.027], [9.564, 6.59, 14.086], [2.621, -0.021, 14.787], [2.585, 5.214, 14.842], [7.781, 0.073, 14.843], [7.804, 5.246, 14.884], [-0.027, 2.582, 15.053], [-0.004, 7.87, 15.015], [5.181, 2.662, 14.791], [5.178, 7.835, 14.793], [1.367, 1.661, 15.782], [1.343, 6.931, 15.786], [6.426, 1.842, 15.773], [6.36, 6.938, 15.794], [3.978, 3.556, 15.768], [3.905, 8.654, 15.744], [8.991, 3.446, 15.824], [9.108, 8.85, 15.799], [17.49, 4.036, 17.768], [11.103, 4.733, 17.737], [8.723, 6.325, 17.78], [15.096, 5.573, 17.742], [12.753, 7.132, 17.683], [10.319, 8.74, 17.616], [7.868, 10.403, 17.823], [16.753, 8.047, 17.708], [14.294, 9.65, 17.687], [11.899, 11.084, 17.66], [9.534, 2.302, 17.604], [15.877, 11.913, 17.703], [13.433, 3.159, 17.699], [7.481, 1.974, 19.503], [11.516, 2.724, 19.495], [9.102, 4.327, 19.513], [15.481, 3.544, 19.499], [13.1, 5.157, 19.52], [10.726, 6.777, 19.508], [8.307, 8.376, 19.521], [17.098, 5.99, 19.521], [14.663, 7.583, 19.486], [12.253, 9.197, 19.475], [9.906, 10.804, 19.492], [16.289, 9.953, 19.535], [13.917, 11.558, 19.498], [17.51, 3.959, 21.258], [11.089, 4.762, 21.258], [8.682, 6.367, 21.258], [15.102, 5.564, 21.258], [12.694, 7.169, 21.258], [10.287, 8.774, 21.258], [7.879, 10.38, 21.258], [16.707, 7.972, 21.258], [14.299, 9.577, 21.258], [11.892, 11.182, 21.258], [9.484, 2.354, 21.258], [15.904, 11.985, 21.258], [13.497, 3.157, 21.258], [7.478, 1.953, 23.204], [11.49, 2.755, 23.204], [9.083, 4.36, 23.204], [15.503, 3.558, 23.204], [13.096, 5.163, 23.204], [10.688, 6.768, 23.204], [8.28, 8.373, 23.204], [17.108, 5.966, 23.204], [14.701, 7.571, 23.204], [12.293, 9.176, 23.204], [9.885, 10.781, 23.204], [16.306, 9.978, 23.204], [13.898, 11.583, 23.204]]}, "run_times": ["search of a film's placings with PET-MAD (148 atoms): 191 s on 16 vCPUs (AMD EPYC).", "r²SCAN+rVV10 relaxation of a slab, 5 runs (52 to 148 atoms): 99 to 2,193 s each on 16 vCPUs (AMD EPYC, Intel Xeon).", "r²SCAN+rVV10 levels of a slab (148 atoms): 349 s on 16 vCPUs (Intel Xeon)."]}